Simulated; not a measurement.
{"formula": "TlFeCl4", "space_group": "P2_1/m", "property": "band gap", "method": {"name": "HSE06, without phonons or spin–orbit coupling, but for the values that name the coupling", "program": "dft", "known_error": "In our tests on 44 magnetic insulators of 3d metals, HSE06 missed the measured gap, mostly an edge of absorption, by 0.7 eV on average, and was usually too wide."}, "notes": ["Whether the gap is direct is judged in the zone of the magnetic cell, which is twice as large as the crystal's primitive cell and folds its bands.", "Excitations within a partly filled d shell can absorb light far below this gap.", "That is with the moments along c, and is only an estimate, since a magnet's band edges may be other states in the two methods.", "The remaining notes are on the crystal's structure and ground state.", "r²SCAN+U+rVV10 can choose the wrong magnetic order, or give one to a crystal that really has none."], "values": {"band_gap_eV": 3.06, "gap_type": "indirect", "least_direct_gap_eV": 3.11, "band_gap_with_spin_orbit_eV": 3.04, "sizes_of_the_largest_moments_within_atomic_spheres_μB": {"Fe": 3.93, "Cl": 0.14}}, "structure": {"cell": {"a": 6.271, "b": 9.333, "c": 6.286, "beta": 98.76}, "sites": [["Tl", "2e", 0.0745, 0.25, 0.2019], ["Fe", "2e", 0.573, 0.25, 0.7078], ["Cl", "2e", 0.2225, 0.25, 0.7245], ["Cl", "2e", 0.605, 0.25, 0.3631], ["Cl", "4f", 0.2663, 0.5617, 0.1263]], "relaxed_in": "r²SCAN+U+rVV10 (U = 2.5 eV on Fe)", "starting_structure": "a calculated one from the Alexandria database"}, "ground_state": {"method": "r²SCAN+U+rVV10", "program": "dft", "energy_above_hull_meV_per_atom": 16, "band_gap_eV": 2.39, "band_gap_with_spin_orbit_eV": 2.37, "magnetic_order": "antiferromagnetic"}, "notes_on_the_results": {"notes": ["The gap with spin–orbit coupling is HSE06's, less the 0.02 eV that the coupling takes from the gap in r²SCAN+U+rVV10 on this structure.", "The remaining notes are on the crystal's structure and ground state.", "The crystal lies 16 meV per atom above another structure of this formula, one built by analogy with a form of TlFeBr₄, in space group Pnna."]}, "run_times": {"this_property": ["HSE06 single point with band energies (24 atoms, 12 k-points, bands at 5 k-points, spin-polarised): 53 s on 32 vCPUs (Intel Xeon)."]}}